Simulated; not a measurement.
{"formula": "Sr2SnS4", "space_group": "P2_1/c", "property": "band gap", "method": {"name": "HSE06, without phonons or spin–orbit coupling, but for the values that name the coupling", "program": "dft", "known_error": "In our tests on 150 semiconductors to which it gave 1 to 4 eV, HSE06 missed the measured gap by 0.3 eV on average, and was up to about 1 eV too narrow in ionic ones."}, "notes": ["The change that spin–orbit coupling makes to the gap is from HSE06 made self-consistent with it."], "caution": "The crystal's structure or ground state is in some doubt; see the notes after the results.", "structure": {"cell": {"a": 8.367, "b": 8.15, "c": 11.458, "beta": 111.38}, "sites": [["Sr", "4e", 0.0462, 0.2184, 0.3621], ["Sr", "4e", 0.4518, 0.1362, 0.1781], ["Sn", "4e", 0.2938, 0.6863, 0.9815], ["S", "4e", 0.0694, 0.6192, 0.4198], ["S", "4e", 0.2349, 0.0227, 0.6075], ["S", "4e", 0.2723, 0.597, 0.7774], ["S", "4e", 0.4306, 0.1887, 0.9093]], "relaxed_in": "r²SCAN+rVV10", "starting_structure": "a guess, made by putting other elements into another crystal's structure, and relaxing or resizing it with learned potentials"}, "values": {"band_gap_eV": 2.92, "gap_type": "direct", "valence_top_at": "Γ", "conduction_bottom_at": "Γ", "least_direct_gap_eV": 2.92, "band_gap_with_spin_orbit_eV": 2.92, "least_direct_gap_with_spin_orbit_eV": 2.92}, "ground_state": {"method": "r²SCAN+rVV10", "program": "dft", "energy_above_hull_meV_per_atom": 46, "band_gap_eV": 2.32, "band_gap_with_spin_orbit_eV": 2.32, "magnetic_order": "none"}, "notes_on_the_results": {"notes": ["The remaining notes are on the crystal's structure and ground state.", "Another structure of this formula, a measured one (COD 1536641) in space group Ama2, lies 26 meV per atom below the crystal."]}, "run_times": {"this_property": ["HSE06 single point with band energies (28 atoms, 18 k-points, bands at 6 k-points): 31 s on 32 vCPUs (Intel Xeon).", "HSE06 single point (28 atoms, 6 k-points): 27 s on 16 vCPUs (Intel Xeon).", "HSE06+SOC single point (28 atoms, 6 k-points): 81 s on 32 vCPUs (Intel Xeon).", "Together these used 67 vCPU-minutes."]}}